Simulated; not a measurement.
{"formula": "Cs3K(NO3)2", "space_group": "P-3m1", "property": "band gap", "method": {"name": "HSE06, without phonons or spin–orbit coupling", "program": "dft", "known_error": "We have no test on such magnets, and in our tests on 44 magnetic insulators of 3d metals HSE06 missed the measured gap by 0.7 eV on average."}, "notes": ["Whether the gap is direct is judged in the zone of the magnetic cell, which is twice as large as the crystal's primitive cell and folds its bands.", "The remaining notes are on the crystal's structure and ground state.", "r²SCAN can choose the wrong magnetic order, or give one to a crystal that really has none."], "structure": {"cell": {"a": 6.132, "c": 7.492}, "sites": [["Cs", "1a", 0, 0, 0], ["Cs", "2d", "1/3", "2/3", 0.318], ["K", "1b", 0, 0, 0.5], ["N", "2d", "1/3", "2/3", 0.7501], ["O", "6i", 0.2104, 0.7896, 0.7124]], "relaxed_in": "r²SCAN", "starting_structure": "a calculated one from the Alexandria database"}, "values": {"band_gap_eV": 2.99, "gap_type": "indirect", "least_direct_gap_eV": 3.02, "sizes_of_the_largest_moments_within_atomic_spheres_μB": {"N": 0.28, "O": 0.1}}, "ground_state": {"method": "r²SCAN", "program": "dft", "energy_above_hull_meV_per_atom": 29, "band_gap_eV": 1.77, "magnetic_order": "antiferromagnetic"}, "run_times": {"this_property": ["HSE06 single point with band energies (24 atoms, 36 k-points, bands at 3 k-points, spin-polarised): 1.8 min on 16 vCPUs (Intel Xeon)."]}}